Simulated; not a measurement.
{"fragment": "MoHCp", "formula": "MoC5H6", "abbreviations": {"Cp": "cyclopentadienyl, C5H5"}, "face": "Mo₅Si₃(110)", "about": "Part of a network of reactions for the thermal atomic layer deposition of Mo5Si3 on itself. The slab was cut from the crystal at rev-vdW-DF2's lattice (a = 9.661, c = 4.905 Å), and is 6.8 Å thick, with its lowest 39% of atoms held and Si outermost. In rev-vdW-DF2 it had the lowest surface energy of 18 endings of 3 low-index faces that aren't polar, each in its smallest cell, at chemical potentials midway between those of the film's equilibria with its two neighbouring solids. In rev-vdW-DF2's tests of this slab with Cl, CO and an adatom, a finer k-mesh than the energies' moved an energy of adsorption by up to 0.01 eV (0.7%), a wider cell (where the site was the same) by 0.010 eV (0.5%), and more held layers by 0.11 eV (5.8%), where the percentages are of those energies' mean size.", "method": "Plane-wave PAW DFT. rev-vdW-DF2 made the structures and vibrations, from starts that learned potentials proposed, and r²SCAN+rVV10, optB88-vdW and RPBE are single points on those structures. optB88-vdW is close kin to rev-vdW-DF2, so their agreement shows little, and RPBE has no dispersion, so it binds large fragments too weakly. A star marks what is adsorbed. Each fragment is alone in its cell on a clean face, where a film that grows is crowded and rough. Energies are electronic, with no zero-point energy unless they say so. The slab is Mo30Si24, with its lowest 21 atoms held, in a cell of 1.01 nm² by 22.5 Å, with a dipole correction. Its k-mesh is 2×2 shifted for structures and 3×3 for energies, which are extrapolated from a Gaussian smearing of 0.2 eV. Each energy had a search for lower electronic states. rev-vdW-DF2's also tested for a magnet, and the other methods have spin only where it found one. Free molecules and solids were relaxed in rev-vdW-DF2 too, in cells and meshes of their own, and each method has one cutoff for them and the slab. Atoms count as bonded within 1.22 times the sum of their covalent radii plus 0.1 Å, and hollows of different stacking aren't told apart. Wavenumbers are with the slab held still, so by the reduced mass the stretch of a bond to one of its atoms is too low, by up to about half where that atom is much the lighter.", "search": "The learned potential PET-MAD relaxed 112 starts, which were made by docking it at random sites. It then tried 96 changes to the lowest. Another learned potential relaxed 144 more starts. DFT relaxed 3 of the proposed structures.", "known_errors": ["Against 9 binding energies of H, O and small molecules on Ru, Rh and Ir, derived from measurements, the mean absolute error was 0.33 eV (29% of the mean size) in rev-vdW-DF2, 0.49 (43%) in r²SCAN+rVV10, 0.33 (29%) in optB88-vdW and 0.29 (25%) in RPBE. In rev-vdW-DF2, all of them were too strong. RPBE's error is mostly that of NH₃ and two alkanes, which it binds too weakly or not at all. In rev-vdW-DF2, 7 differences between them of over 0.2 eV (0.61 on average) were 25% off, and 100% had the right sign. So rev-vdW-DF2 missed our pass mark (0.2 eV and 25%, with differences under 50% off and 85% right in sign). Trends between faces are barely tested. No measured case had a halogen, a precursor or a large ligand, or was on Mo or a compound.", "In all 26 whole reactions that were checked against tabulated enthalpies (of metal halides, carbonyls and RuO₄), all four methods put the way from the gaseous precursor to the film too far uphill, by a mean 1.6 to 1.9 eV a molecule (47% to 57% of the mean size). Their spread doesn't show this error, and how it's shared among the steps is unknown.", "A random 75 early fragments were searched again, about three times as hard and from another seed. In rev-vdW-DF2 that found a state over 0.1 eV lower (3% of a mean formation energy) in 6 of them, by at most 0.8 eV. The larger ones among them had had about 50 to 65 starts on PET-MAD, where later ones have 112."], "first_starts_that_became_something_else_on_PET-MAD": {"Mo(Cp)* + H*": 2, "MoH(cyclo[CCHCHCHCH])* + H*": 1}, "formation_energy_eV": {"reaction": "Mo(solid) + 5 CH4(g) → MoH(Cp)* + 7 H2(g)", "rev-vdW-DF2": 3.76, "r²SCAN+rVV10": 4.28, "optB88-vdW": 3.79, "RPBE": 5.13, "range": "1.37 eV, 32% of their mean size (0.52 eV without RPBE)", "signs": "agree"}, "in_rev-vdW-DF2": {"bonded": "Mo to 3 Mo and 3 Si; H to 1 Mo", "bonds_to_the_slab_Å": {"Mo1–Si(s)": [2.44, 2.49, 2.5], "Mo1–Mo(s)": [3.01, 3.13, 3.14], "H12–Mo(s)": [1.9]}, "own_bonds_Å": {"Mo1–C2": 2.32, "Mo1–C4": 2.32, "C2–C4": 1.43, "Mo1–C6": 2.34, "C4–C6": 1.43, "Mo1–C8": 2.34, "C6–C8": 1.43, "Mo1–C10": 2.32, "C2–C10": 1.43, "C8–C10": 1.43, "Mo1–H12": 1.84}, "bader_charge_e": 0.08, "bader_charges_e": {"Mo1": 0.7, "C2": -0.14, "C4": -0.13, "C6": -0.12, "C8": -0.11, "C10": -0.13}, "work_function_eV": {"clean": 4.92, "with_it": 4.22}, "d_band_centre_of_the_bonded_atoms_when_clean_eV": -0.35, "largest_move_of_a_slab_atom_Å": 0.16, "wavenumbers_cm-1": "63 65 71 149 160 202 351 357 363 437 587 590 788 799 811 816 823 877 894 990 992 1042 1045 1100 1127 1242 1333 1342 1349 1404 1408 3120 3139 3145 3152 3159", "structure_Å": "Mo1 0.00 0.00 0.89; C2 -1.57 0.42 2.54; H3 -2.51 0.92 2.33; C4 -0.35 1.06 2.93; H5 -0.21 2.12 3.09; C6 0.63 0.04 3.15; H7 1.66 0.19 3.46; C8 0.01 -1.22 2.89; H9 0.49 -2.19 2.95; C10 -1.35 -0.99 2.51; H11 -2.08 -1.75 2.25; H12 0.86 -1.61 0.70; Mo(s) 0.61 0.65 -1.98; Si(s) -1.14 -1.09 -0.97; Mo(s) 1.70 -1.81 -1.00; Mo(s) -1.94 1.58 -1.01; Si(s) 2.27 0.67 0.11; Si(s) 0.44 2.30 0.06"}, "run_times": ["a search for a fragment's poses with the learned potential PET-MAD (66 atoms): 769 s on 16 vCPUs (Intel Xeon).", "relaxations with a learned potential, and not DFT (66 atoms): 28 s on one shared H100.", "rev-vdW-DF2 relaxation of a slab, 4 runs (54 to 66 atoms): 20 to 366 s each on 16 vCPUs (AMD EPYC, Intel Xeon).", "rev-vdW-DF2 single point on a slab, with a search for lower electronic states, 3 runs (54 to 66 atoms): 14 to 145 s each on 16 vCPUs (AMD EPYC, Intel Xeon).", "r²SCAN+rVV10 single point on a slab, with a search for lower electronic states, 2 runs (54 to 66 atoms): 57 to 105 s each on 16 vCPUs (AMD EPYC, Intel Xeon).", "optB88-vdW single point on a slab, with a search for lower electronic states, 2 runs (54 to 66 atoms): 19 to 45 s each on 16 vCPUs (AMD EPYC, Intel Xeon).", "RPBE single point on a slab, with a search for lower electronic states, 2 runs (54 to 66 atoms): 16 to 23 s each on 16 vCPUs (AMD EPYC).", "rev-vdW-DF2 force constants of an adsorbate by finite differences in the DFT code, 2 runs (66 atoms): 279 to 504 s each on 16 vCPUs (AMD EPYC)."]}